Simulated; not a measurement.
{"formula": "HgZrTeO6", "space_group": "P-31c", "property": "spin–orbit splittings at the band edges", "method": {"name": "r²SCAN with spin–orbit coupling", "program": "dft", "known_error": "In our tests on 11 semiconductors with no atom heavier than tellurium, r²SCAN's split-off energies were typically 5% under the measured ones (in Carrier and Wei, arXiv:cond-mat/0403409), while its gaps are usually too narrow, and its spin splittings have had only one test against measurement (Sakano et al., arXiv:1205.3005)."}, "notes": ["The bands, and so the gap, were made self-consistent with spin–orbit coupling, with no atom moved.", "The crystal has an inversion, which with time reversal keeps every level twofold, so no band's spins are split.", "The remaining notes are on the crystal's structure and ground state.", "The gap in r²SCAN is typically 20 to 30% too narrow, by our tests."], "values": {"r²SCAN_gap_without_the_coupling_eV": 1.86, "r²SCAN_gap_with_the_coupling_eV": 1.82, "valence_top_at": "M", "conduction_bottom_at": "Γ", "valence_spin_splitting_meV": 0, "valence_spin_splitting_coefficient_α_eV_Å": 0, "conduction_spin_splitting_meV": 0, "conduction_spin_splitting_coefficient_α_eV_Å": 0}, "structure": {"cell": {"a": 5.421, "c": 9.58}, "sites": [["Hg", "2b", 0, 0, 0], ["Zr", "2c", "1/3", "2/3", 0.25], ["Te", "2d", "2/3", "1/3", 0.25], ["O", "12i", 0.0241, 0.3825, 0.639]], "relaxed_in": "r²SCAN", "starting_structure": "a calculated one from the Alexandria database"}, "ground_state": {"method": "r²SCAN", "program": "dft", "energy_above_hull_meV_per_atom": 67, "magnetic_order": "none"}, "notes_on_the_results": {"notes": ["Without the coupling, neither edge is a threefold level that lies clear of the other bands, so no split-off energy is given."]}, "run_times": {"this_property": ["r²SCAN+SOC single point with band energies (18 atoms, 48 k-points, with a search for the band edges over many further k-points): 20 s on 16 vCPUs (Intel Xeon)."]}}